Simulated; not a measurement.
{"formula": "Zr4Te5Se", "space_group": "C2/m", "property": "plasma frequency and Fermi velocity", "method": {"name": "r²SCAN+rVV10", "program": "The DFT code and BoltzTraP2 26.3.1", "known_error": "In our tests on 28 metals, its plasma frequencies missed the measured ones by 13% in the median and were mostly too high, most of all in the magnets Fe and FeSn, at 1.7 and 2.6 times the measured."}, "notes": ["BoltzTraP2 interpolated the bands from 1796 irreducible k-points. The sums over the Fermi surface are at 300 K, without spin–orbit coupling. The plasma frequency is Drude's, unscreened. All electrons are taken to have one mean free path λ, which isn't calculated. Correlations that make electrons heavier are left out."], "values": {"plasma_frequency_eV": 2.48, "rms_fermi_velocity_1e5_m_per_s": 4.5, "resistivity_times_mean_free_path_1e-16_ohm_m2": 38.3, "lowest_plasma_frequency_eV": 1.02, "highest_plasma_frequency_eV": 3.65, "resistivity_times_mean_free_path_along_best_axis_1e-16_ohm_m2": 18.8, "resistivity_times_mean_free_path_along_worst_axis_1e-16_ohm_m2": 174}, "structure": {"cell": {"a": 17.542, "b": 3.952, "c": 8.027, "beta": 102.26}, "sites": [["Zr", "4i", 0.1532, 0, 0.5735], ["Zr", "4i", 0.4994, 0, 0.7227], ["Te", "2a", 0, 0, 0], ["Te", "4i", 0.3283, 0, 0.6844], ["Te", "4i", 0.3337, 0, 0.16], ["Se", "2c", 0, 0, 0.5]], "relaxed_in": "r²SCAN+rVV10", "starting_structure": "a calculated one from the Alexandria database"}, "ground_state": {"method": "r²SCAN+rVV10", "program": "dft", "energy_above_hull_meV_per_atom": 77, "magnetic_order": "none"}, "notes_on_the_results": {"notes": ["The plasma frequency is 3.65 eV along b, 2.04 at 2° from a and 1.02 at 2° from the normal to the ab plane, with a root mean square of 2.48. On their own k-mesh, these sums have 0.32 states per eV and atom at the Fermi level.", "The resistivity times λ is 18.8 × 10⁻¹⁶ Ω m² along b, 51.8 at 2° from a and 174 at 2° from the normal to the ab plane, with a harmonic mean of 38.3."]}, "run_times": {"this_property": ["r²SCAN+rVV10 single point with band energies, 8 runs (10 atoms, 200 k-points): from 9 s (bands at 82 k-points) to 49 s (bands at 320 k-points) on 16 vCPUs, summing to 3.5 min.", "BoltzTraP2, band interpolation and Boltzmann transport, 4 runs (10 atoms, 8 bands): from 4 s (82 irreducible k-points) to 20 s (1,796 irreducible k-points) on 4 vCPUs (AMD EPYC), summing to 32 s.", "Together these used 58 vCPU-minutes."]}}